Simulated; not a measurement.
{"property": "adsorption energy", "adsorbate": "WOCl4", "adsorbate_name": "tetrachlorooxotungsten", "adsorbate_formula": "Cl4OW", "surface": "bare Ir(111)", "series": ["Adsorption of compounds of W on bare Ir(111), changing the ligands", "Adsorption of WOCl4 on the close-packed faces of bare metals, changing the metal"], "definition": "The energy of the slab with one adsorbate, less those of the relaxed clean slab and the free adsorbate, so that a negative one means binding. It has no zero-point, thermal or spin–orbit term.", "method": "Plane-wave PAW DFT, with a dipole correction and Gaussian smearing of 0.2 eV, extrapolated to none. r²SCAN+rVV10 relaxed the slabs at a cutoff of 570 eV with a shifted 2×2 mesh, and their energies are single points with a shifted 3×3 mesh. rev-vdW-DF2 and vdW-DF2 each relaxed the lowest structure and its references again, with no search of its own (so a looser form may be lower in it) and with the slab scaled to its own lattice, at 510 eV (570 for vdW-DF2). The free adsorbate is in a box, at Γ with 0.01 eV of smearing. The DFT code's cutoffs are the middle of a smooth edge, and its single points have its search for lower electronic states. The slab's runs have no spin, and that with the adsorbate was tested for a magnetic state.", "slab": "The slab was cut from the bulk crystal, with 4 atomic layers. The lowest 2 are held at the bulk's places. Its cell has 64 Ir, and one adsorbate on one side, which is 0.98 per nm².", "search": "The learned potential PET-MAD with D3 and another learned potential proposed poses from 208 starts and 48 further moves. DFT took a few steps in 12 trials, and went on to relax 4. The search was for the whole molecule, and didn't look for its reactions, whose products may lie much lower. Starts were put in contact, so a barrier may lie between the gas and a structure here.", "known_errors": "Against 16 measured energies of NH₃ and small organic molecules on Cu, Ag, Au and Pt, r²SCAN+rVV10 failed our check. It missed them by 0.22 eV on average (31% of their mean), always binding too strongly, and changes between like cases by 0.22 eV (42%). The other methods' errors in the energies were 11% in rev-vdW-DF2, 34% in vdW-DF2 and 55% in RPBE (4 cases). None of those adsorbates had Cl or W. Against the RPA on its own structures, on Cu, Ru, Mo and TiN, r²SCAN+rVV10 bound molecules more strongly by 0.42 eV on average (44%, in 38 cases), and atoms and radicals by 0.45 eV (12%, in 17). rev-vdW-DF2 did so by 21% and 13%. In 70 random cases, two searches that were at least as thorough as this one differed by over 0.05 eV in five (by up to 1.2 eV, or about 50%), and in a sixth only one of them found a minimum with the molecule whole. So a lower structure is missed in a few per cent or more. In 25 cases, 1.3 to 2 times the area moved the energy by 0.02 eV on average (1%), and 0.19 at most. On ten metallic faces two more held layers moved CO's and O's energies by 0.06 eV on average (2%), and by 0.13 at most. ", "doubts": ["Some of these results are doubtful; see the notes after them."], "adsorption_energy_eV": {"r²SCAN+rVV10": -2.93, "rev-vdW-DF2": -2.42, "vdW-DF2": null}, "why_null": {"vdW-DF2": "It didn't keep this form in that functional. It is split into Cl3OW (bonded to the surface's Ir) and Cl (bonded to the surface's Ir). Within the adsorbate 1 W–Cl bond opened."}, "lower_product_from_another_start": {"about": "So in r²SCAN+rVV10 the whole adsorbate is at best metastable. The barrier to this wasn't calculated and may be high, and other products may lie lower.", "binding": "It is split into Cl3OW (bonded to the surface's Ir) and Cl (bonded to the surface's Ir). Within the adsorbate 1 W–Cl bond opened.", "energy_from_the_same_zero_eV": {"r²SCAN+rVV10": -3.27, "rev-vdW-DF2": -2.71}}, "in_r²SCAN+rVV10": {"geometry": {"about": "A bond here is a distance within 0.4 Å of the sum of two covalent radii, or 0.3 Å with H.", "binding": "Its W is bonded to 2 Ir of the surface; 3 of its Cl are each bonded to 1 Ir of the surface; its O is bonded to 1 Ir of the surface.", "bonds_to_the_surface": {"adsorbate W (which had bonds to 4 Cl and 1 O) to surface Ir": {"ang": [2.5, 2.86], "bond_index_ICOBI": [0.82, 0.34]}, "adsorbate Cl (which had bonds to 1 W) to surface Ir": {"ang": [2.38, 2.4, 2.41], "bond_index_ICOBI": [0.4, 0.36, 0.32]}, "adsorbate O (which had bonds to 1 W) to surface Ir": {"ang": [2.08], "bond_index_ICOBI": [0.33]}}, "height_of_its_lowest_O_over_the_outermost_Ir_ang": 2.12, "its_most_changed_bonds_free_and_adsorbed_ang": {"W–Cl": [[2.286, 2.78], [2.286, 2.554], [2.286, 2.404], [2.286, 2.295]], "W–O": [[1.672, 1.767]]}, "largest_move_in_the_slab_but_for_H_ang": {"Ir": 0.16}, "shortest_distance_to_its_periodic_images_ang": 6.28}, "parts_of_the_energy_eV": {"straining_the_slab": 0.33, "straining_the_adsorbate": 4.29, "between_its_periodic_images_without_the_slab": 0.0, "joining_the_two_in_those_shapes": -7.55}, "rVV10's_term_within_the_whole_eV": -0.94, "bader_charges_e": {"net_on_the_adsorbate's_atoms": -0.55, "at_its_closest_bonds_before_and_after": {"adsorbate W (which had bonds to 4 Cl and 1 O)": [2.61, 2.13], "adsorbate Cl (which had bonds to 1 W)": [-0.47, -0.47], "adsorbate O (which had bonds to 1 W)": [-0.73, -0.86], "surface Ir": [-0.07, -0.24]}}, "dipole_of_the_free_adsorbate_debye": 0.61, "work_function_clean_and_covered_eV": [5.63, 5.72], "d_band_centre_of_the_clean_site_from_the_fermi_level_eV": {"Ir": -2.32}, "vibrations": {"about": "Harmonic and unscaled. The slab is fixed but for atoms bonded to the adsorbate (unless 6.5 or more times as heavy as their partner), so some modes are partly the slab's. The zero-point change is with all of it fixed. The adsorbed list has only modes with over 12% of their kinetic energy on the adsorbate. Modes against the surface are rough, and those under 100 cm⁻¹ aren't listed.", "free_per_cm": [1059, 404, 388, 385, 325, 263, 263, 227, 160, 157, 157], "adsorbed_per_cm": [794, 399, 370, 315, 291, 287, 271, 223, 204, 187, 167, 164, 153, 144, 141, 133, 130, 127, 126, 124, 111, 101], "change_of_zero_point_energy_on_adsorption_eV": 0.01}, "other_relaxed_structures": [{"binding": "Its W is bonded to 2 Ir of the surface; 3 of its Cl are each bonded to 1 Ir of the surface; its O is bonded to 1 Ir of the surface.", "closest_bonds": ["adsorbate W (which had bonds to 4 Cl and 1 O) to surface Ir, 2.48 Å", "adsorbate W (which had bonds to 4 Cl and 1 O) to surface Ir, 2.88 Å"], "energy_from_the_same_zero_eV": -2.81}, {"binding": "Its W is bonded to 1 Ir of the surface; 3 of its Cl are each bonded to 1 Ir of the surface.", "closest_bonds": ["adsorbate W (which had bonds to 4 Cl and 1 O) to surface Ir, 2.44 Å", "adsorbate Cl (which had bonds to 1 W) to surface Ir, 2.36 Å"], "energy_from_the_same_zero_eV": -2.65}], "structure": {"about": "In Å, from the slab's nearest atom, with z along the outward normal.", "cell_ang": [[10.844, 0.0, 0.0], [-5.422, 9.391, 0.0], [0.0, 0.0, 28.0]], "adsorbate": ["W 1.29 1.29 2.20", "O 0.13 -0.03 2.08", "Cl 3.70 2.67 2.33", "Cl 1.39 1.92 4.41", "Cl 2.99 -0.39 2.47", "Cl -0.86 2.66 2.36"], "nearest_atoms_of_the_slab": ["Ir 0.00 0.00 0.00", "Ir 4.12 2.45 0.01", "Ir -1.34 2.44 0.01", "Ir 2.77 0.03 0.11", "Ir 1.39 2.46 -0.01", "Ir 2.73 4.79 -0.06", "Ir 0.05 4.79 -0.07", "Ir 4.12 -2.31 -0.07", "Ir 1.39 -2.33 -0.07", "Ir -1.33 -2.30 -0.06", "Ir -2.70 0.04 -0.06", "Ir 5.49 0.05 -0.06", "Ir 5.47 4.77 -0.07", "Ir -2.69 4.78 -0.06"]}}, "as_the_other_functionals_relaxed_it": {"rev-vdW-DF2": {"lattice_longer_by_percent": 0.6, "bond_from_its_W_to_Ir_ang": 2.52}}, "orbital_levels_from_the_vacuum_eV": {"about": "An empty level within 1.2 eV of the vacuum is left out.", "r²SCAN+rVV10": {"free_adsorbate": {"highest_filled": -7.93, "lowest_empty": -5.57}}}, "notes_on_the_results": {"doubts": ["It counts as whole, but has 1 W–Cl bond stretched by over 18%, and so has gone part of the way to a reaction."]}, "runs_below": "They are those on the slab with its adsorbate, and any that ran out of memory. The references' had like inputs, and are left out with their warnings. The first steps were stopped after six on purpose, which the DFT code can call a failure.", "run_times": ["relaxations with a learned potential, and not DFT (70 atoms): 22 s on one shared H100.", "search for poses with the learned potential PET-MAD-S 1.6.0 and D3 (70 atoms): 801 s on 16 vCPUs (AMD EPYC).", "r²SCAN+rVV10 first steps from several poses in the DFT code, 4 runs (70 atoms): 307 to 2,050 s each on 8 vCPUs (AMD EPYC, Intel Xeon).", "r²SCAN+rVV10 relaxation, 3 runs (70 atoms): 130 to 778 s each on 8 vCPUs (AMD EPYC, Intel Xeon).", "r²SCAN+rVV10 forces at displaced structures, for vibrations, in the DFT code (70 atoms): 4,142 s on 8 vCPUs (AMD EPYC).", "r²SCAN+rVV10 single point (70 atoms): 2,181 s on 16 vCPUs (Intel Xeon).", "r²SCAN+rVV10 single point, 3 runs (70 atoms): 418 to 657 s each on 8 vCPUs (AMD EPYC, Intel Xeon).", "rev-vdW-DF2 relaxation, 2 runs (70 atoms): 124 to 565 s each on 8 vCPUs (AMD EPYC, Intel Xeon).", "rev-vdW-DF2 single point, 2 runs (70 atoms): 152 to 173 s each on 8 vCPUs (AMD EPYC, Intel Xeon).", "vdW-DF2 relaxation, 2 runs (70 atoms): 271 to 964 s each on 8 vCPUs (Intel Xeon).", "vdW-DF2 single point, 2 runs (70 atoms): 144 to 283 s each on 8 vCPUs (AMD EPYC, Intel Xeon)."]}